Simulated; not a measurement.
{"material": "rutile TiO₂ with 1 Gd for Ti and 1 F for O in 8 formula units, in the lowest arrangement found, stress-free", "wanted": "its energy against competing phases", "series": ["rutile TiO₂ with 1 M for Ti and 1 F for O in 8 formula units, in the lowest arrangement found, stress-free: M changes", "rutile TiO₂ with 1 Gd for Ti in 8 formula units, made neutral, in the lowest arrangement found, stress-free: what makes it neutral changes", "rutile TiO₂ with n times 1 Gd for Ti and 1 F for O, in the lowest arrangement found, stress-free: the share changes"], "method": "Plane-wave PAW DFT in VASP 6.6.1 (a patched build, r10 and r13), at 0 K and without spin, in a neutral periodic cell, Ti₇GdO₁₅F. It has a cutoff of 600 eV, mostly the GW potentials, a correction for Pulay stress, and 16 k-points, moved a quarter of a step off Γ. The 4f shell of Gd is held in the core. The learned potential PET-MAD relaxed all 5 distinct arrangements of the added and missing atoms. It then searched for distortions from 184 shaken starts, and PBEsol relaxed its lowest 5 minima and went on from the lowest. The arrangements had two searches, of which the second and longer favoured symmetric ones, and replaced the first only if PBEsol put it 3 meV per formula unit lower. Each functional relaxed the atoms and the lattice itself, and went on downhill wherever a vibration at Γ was unstable, alone or with a strain, whose stiffness was taken from the learned potential. So only distortions with this cell's period were tried. PBEsol had put 4 other forms of the rutile cell, with up to 3.9% less volume, within 14 meV per formula unit of its own, so r²SCAN+rVV10 and the LDA then relaxed them too. Since the functionals then had different forms of the rutile cell, r²SCAN+rVV10, PBEsol and the LDA each relaxed another functional's form too. That gave no minimum of this phase over 0.5 meV per formula unit below the one that each functional already had, which may be such a form itself. Each functional's values are for the lowest minimum of this phase that it reached, to within 0.5 meV per formula unit, and any force constants that it takes from PBEsol are for PBEsol's own relaxation of that form or of its start. Each other phase has its own search and relaxations, in a cell and on a k-mesh of its own. The α-PbO₂-type cell had no test of its vibrations in DFT. HSE06's energies are for the r²SCAN+rVV10 structures, as PBEsol's on a fine k-mesh plus the hybrid's change from it on a coarse one.", "definitions": "A formula unit is that of the undoped host, TiO₂, with its share of any added or missing atoms. Energies have no zero-point or thermal part, and no surfaces. A cell's framework is the bonds of the cations on Ti's sites, up to 1.3 times each one's mean length. The cell counts as its phase while it keeps most of the ideal framework's bonds, gains few others, and keeps roughly its shape, so it may be tilted, distorted, or rebuilt around a dopant. Coordinations are Hoppe's effective ones.", "known_errors": ["Against measurements, where the first method is judged by marks that were set beforehand.", "The enthalpy from undoped rutile to anatase, brookite and α-PbO₂-type TiO₂, in r²SCAN+rVV10, PBEsol, the LDA and HSE06: 3 changes are off by 169%, 287%, 240% and 305% of their mean size (mark 50%); the sign is right in 0, 0, 0 and 0 of 3 (mark 100%). That misses.", "Every method here puts undoped anatase, brookite and α-PbO₂-type TiO₂ below rutile, though all three are measured to lie above it.", "In four cases, finer k-meshes moved these energies by up to 1.5 meV per formula unit (6% of that difference), and HSE06's by up to 4 meV (1% of that one).", "A doped cell is one arrangement, and not an average over them. So the arrangement, and the cell's shape, can decide the sign of a change, and of a trend with the share.", "The learned potential slightly favours polar forms. Of the first 135 cells that were searched again from another seed, two ended lower, by 1 and 4 meV per formula unit. "], "doubts": ["Some of these results are doubtful; see the notes after them."], "the anatase phase's energy over the rutile one's, in meV per formula unit": {"r²SCAN+rVV10": -41.3, "PBEsol": -86.4, "LDA": -69.5, "HSE06": -117.3, "methods_agree_on_the_sign": "yes"}, "the α-PbO₂-type phase's energy over the rutile one's, in meV per formula unit": {"r²SCAN+rVV10": -58.0, "PBEsol": -35.6, "LDA": -58.4, "HSE06": -16.6, "methods_agree_on_the_sign": "yes"}, "changes": {"from": "rutile TiO₂, stress-free", "the anatase phase's energy over the rutile one's, in meV per formula unit": {"r²SCAN+rVV10": -37.0, "PBEsol": -23.6, "LDA": -34.9, "HSE06": -26.0, "methods_agree_on_the_sign": "yes"}, "the α-PbO₂-type phase's energy over the rutile one's, in meV per formula unit": {"r²SCAN+rVV10": -31.4, "PBEsol": -13.2, "LDA": -29.9, "HSE06": -10.4, "methods_agree_on_the_sign": "yes"}}, "each_phase_in_r²SCAN+rVV10": {"rutile": {"space_group": "P1", "a_b_c_A": [4.712, 4.712, 3.027], "volume_per_formula_unit_A3": 33.55, "mean_bond_A_and_coordination": {"Ti": [1.93, 5.3], "Gd": [2.232, 5.9]}, "framework's_bonds": {"ideal": 48, "lost": 1, "new": 0}, "largest_shift_from_an_ideal_site_A": 0.37, "HSE06_gap_eV": 3.81}, "anatase": {"space_group": "Cm", "a_b_c_A": [3.772, 3.806, 10.113], "volume_per_formula_unit_A3": 36.3, "mean_bond_A_and_coordination": {"Ti": [1.937, 5.8], "Gd": [2.247, 5.7]}, "framework's_bonds": {"ideal": 48, "lost": 1, "new": 0}, "largest_shift_from_an_ideal_site_A": 0.72, "HSE06_gap_eV": 3.69}, "α-PbO₂-type": {"space_group": "P1", "a_b_c_A": [4.674, 5.553, 4.955], "volume_per_formula_unit_A3": 32.13, "mean_bond_A_and_coordination": {"Ti": [1.934, 5.3], "Gd": [2.236, 5.9]}, "framework's_bonds": {"ideal": 48, "lost": 0, "new": 1}, "largest_shift_from_an_ideal_site_A": 0.39, "HSE06_gap_eV": 4.27}}, "notes_on_the_results": {"doubts": ["The rutile cell ends in another form in the LDA than in r²SCAN+rVV10 and PBEsol, so their values are for different structures, in which some distances differ by about 1.8 Å or more, even at one volume.", "The rutile cell is partly rebuilt, since in PBEsol its framework has 1 bond that the ideal phase lacks.", "The α-PbO₂-type cell is partly rebuilt, since its framework has 1 bond that the ideal phase lacks."]}, "run_times": ["a search with the learned potential PET-MAD, 3 runs (24 atoms): 94 to 205 s each on 16 vCPUs (AMD EPYC).", "a search with the learned potential PET-MAD, 3 runs (24 atoms): 124 to 180 s each on 32 vCPUs (AMD EPYC, Intel Xeon).", "PBEsol relaxation in VASP, 20 runs (24 atoms): 88 to 1,256 s each on 16 vCPUs (AMD EPYC, Intel Xeon).", "PBEsol forces on displaced atoms in VASP, 35 runs (24 atoms): 624 to 1,442 s each on 16 vCPUs (AMD EPYC, Intel Xeon).", "r²SCAN+rVV10 relaxation in VASP, 11 runs (24 atoms): 406 to 1,528 s each on 16 vCPUs (AMD EPYC, Intel Xeon).", "PBEsol permittivity and Born charges by perturbation theory in VASP, 4 runs (24 atoms): 557 to 1,072 s each on 16 vCPUs (AMD EPYC, Intel Xeon).", "r²SCAN+rVV10 forces on displaced atoms in VASP, 18 runs (24 atoms): 520 to 2,531 s each on 16 vCPUs (AMD EPYC, Intel Xeon).", "LDA relaxation in VASP, 9 runs (24 atoms): 105 to 976 s each on 16 vCPUs (AMD EPYC, Intel Xeon).", "LDA forces on displaced atoms in VASP, 16 runs (24 atoms): 118 to 840 s each on 16 vCPUs (AMD EPYC, Intel Xeon).", "r²SCAN+rVV10 relaxation under constant forces in VASP, 2 runs (24 atoms): 1,177 to 1,288 s each on 16 vCPUs (AMD EPYC, Intel Xeon).", "r²SCAN+rVV10 levels on a fine mesh in VASP (24 atoms): 518 s on 16 vCPUs (Intel Xeon).", "PBEsol relaxation under constant forces in VASP, 2 runs (24 atoms): 271 to 368 s each on 16 vCPUs (AMD EPYC, Intel Xeon).", "PBEsol levels on a fine mesh in VASP, 4 runs (24 atoms): 283 to 506 s each on 16 vCPUs (AMD EPYC).", "LDA permittivity and Born charges by perturbation theory in VASP (24 atoms): 1,166 s on 16 vCPUs (AMD EPYC).", "LDA relaxation under constant forces in VASP (24 atoms): 364 s on 16 vCPUs (AMD EPYC).", "LDA levels on a fine mesh in VASP (24 atoms): 259 s on 16 vCPUs (AMD EPYC).", "HSE06 single point in VASP, 3 runs (24 atoms): 604 to 855 s each on 32 vCPUs (AMD EPYC).", "dielectric-dependent hybrid single point in VASP (24 atoms): 559 s on 32 vCPUs (AMD EPYC).", "r²SCAN+rVV10 permittivity and Born charges in finite fields in VASP (24 atoms): 1,324 s on 32 vCPUs (AMD EPYC)."]}